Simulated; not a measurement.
{"formula": "Na2AlF5", "space_group": "Cmcm", "property": "orbital make-up of the electronic states", "method": {"name": "r²SCAN, with Löwdin's projections of the states", "program": "our DFT code", "known_error": "In our tests on 61 crystals, our DFT code and VASP agreed within 0.05 eV on a centre and 1 point on a share nine times in ten, but another choice of orbitals often changes a share by 10 to 60% of itself, and typically moves a centre by 0.1 eV, or by 0.3 for an early metal's d and 0.7 for a metal's p."}, "notes": ["Our DFT code projects the states on free atoms' orbitals, made orthogonal by Löwdin's method, and our own script averages over energy, so counts and shares are approximate.", "A shell's centre is the mean energy of the middle 80% of its filled states, over all its element's atoms, and its marks are the means around their 10% and 90% points. Its count includes its share of the bonds, so a formally empty shell has one too.", "What a shell has below the lowest energy that is counted, as in the 2s bands of N, O and F, is left out, so its count can be short.", "Energies are from the valence-band top, and states are counted down to −12 eV. A shell may have gaps between its marks, so its centre is a mean and needn't be a level. Weight in a distant band can pull a mark far out, and the centre too.", "The shares of the highest filled and the lowest empty state are means over any states that are degenerate with them. Those within 0.3 eV can differ, since a flatter band nearby can outweigh that state.", "The remaining notes are on the crystal's structure and ground state.", "The gap of a halide in r²SCAN is typically 25 to 35% too narrow, by our tests."], "caution": "Some of these results are doubtful; see the notes after them.", "values": {"filled_shells": {"Al 3p": {"electrons_per_atom": 0.5, "centre_eV": -2.83, "lower_mark_eV": -4.4, "upper_mark_eV": -1.4}, "F 2p": {"electrons_per_atom": 5.7, "centre_eV": -1.44, "lower_mark_eV": -3.3, "upper_mark_eV": -0.2}}, "shares_within_0.3_eV_of_the_valence_band_top_percent": {"F 2p": 99, "the rest": 1}, "shares_within_0.3_eV_of_the_conduction_band_bottom_percent": {"F 2p": 1, "Al 3p": 1, "the rest": 98}, "shares_of_the_highest_filled_state_percent": {"F 2p": 100}, "shares_of_the_lowest_empty_state_percent": {"the rest": 100}}, "structure": {"cell": {"a": 3.708, "b": 11.28, "c": 10.328}, "sites": [["Na", "8f", 0, 0.1369, 0.0649], ["Al", "4c", 0, 0.8425, 0.25], ["F", "4c", 0, 0.3313, 0.25], ["F", "8f", 0, 0.048, 0.6276], ["F", "8f", 0, 0.2699, 0.6234]], "relaxed_in": "r²SCAN", "starting_structure": "a calculated one from the Alexandria database"}, "ground_state": {"method": "r²SCAN", "program": "our DFT code", "energy_above_hull_meV_per_atom": 39, "magnetic_order": "none"}, "notes_on_the_results": {"notes": ["The rest of the states lies in shells that aren't named, such as most elements' outer s, or in no orbital, as between the atoms. At the conduction-band bottom it is so large that the named shells are a poor description. Most metals' empty p shells aren't projected on, so their neighbours' counts and shares take in part of that weight."]}, "run_times": {"this_property": ["Our DFT code, r²SCAN single point with density of states (16 atoms, 147 k-points, 1,536-point k-mesh for the density of states): 20 s on 16 vCPUs (Intel Xeon)."]}}